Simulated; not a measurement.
{"subject": "A step of wet etching: the Si–Si bond of Si(SiH₃)(OH)₂–SiH₃, attacked in water by F⁻, with 2 further water molecules", "context": "The cluster is a free molecule that stands for one site of silicon, with no lattice to hold it. The etchant is met in ammonium fluoride and buffered HF. Clusters and etchants are crossed systematically, so this needn't be a workable etch, and one step's rate isn't a film's etch rate.", "cluster_smiles": "O[Si:1](O)([SiH3])[SiH3:2]", "etchant_smiles": "[F-:3]", "numbered_atoms": "1 is the centre, 2 leaves it, and 3 or an atom like it attacks. Protons on N, O, S and halogens are free to move, so the names are of the starting forms.", "total_charge": -1, "method": {"search": "A learned potential (OrbMol-v2), with a correction for the solvent that we fitted to DFT, searched at random for the complexes, intermediates and saddles, with protons passing directly or by way of the other molecules. It kept only paths on which the named etchant breaks the named bond, though a water may bind the centre too, and which leave the cluster's other bonds whole. So an attack by another of the molecules, on another bond or on a capping group may be faster. Most of that search ran on a quicker network that we taught to copy the potential, which then refined the lowest. All structures are closed shells, so no path by way of radicals, or of the solid's own electrons and holes, was searched.", "structures_and_vibrations": "B3LYP-D4 in PySCF, in a C-PCM continuum of water with SMD's radii (but at least 2 Å for metals), then converged the lowest candidates, followed each saddle downhill to both its ends by relaxations in short steps, and gave the vibrations, by differences of its forces. Its basis is def2-SVP on H to F, and def2-TZVP on heavier atoms without the main groups' f functions, with diffuse functions on N, chalcogens and halogens. Every structure, vibration and energy here is from DFT or beyond. ", "energies": "Final energies are single points by PySCF, in the def2-TZVPD basis with density fitting, in SMD's continuum of water at 25 °C, with SMD18's radii for Br and I and at least 2 Å for each metal. Elements past Kr have def2's scalar-relativistic core potentials, and there is no other relativity, no spin–orbit coupling and no counterpoise correction. The second continuum is C-PCM, with 1.2 times the van der Waals radii (1.32 Å for H, and at least 2.4 Å for metals) and no surface tensions. The values in a vacuum are on the same structures. There most ions with two or more negative charges don't bind their last electrons, which only the basis holds in. CCSD(T) is a composite estimate of its basis limit in a vacuum, with ωB97M-V's solvation energy added: Hartree–Fock in quadruple zeta, MP2's correlation extrapolated from triple and quadruple zeta (both by PySCF), and Psi4's DLPNO-CCSD(T) less its local MP2 in triple zeta, with its normal cut-offs, but for a tight one on pairs and looser ones on triples. The bases are jun-cc-pV(n+d)Z for H, B to F and Al to Cl, cc-pwCVnZ for the d block, and aug-cc-pwCVnZ less its highest diffuse shell for the heavier p block, with core potentials from Cu on. The d block's outer cores and the heavier p block's d shells are correlated, and other cores are frozen. On 14 small reactions of ours, the local approximation was 0.014 eV (0.6% of their mean size) from canonical CCSD(T) on average, and at most 0.04 eV (3%), and bound every complex a little too weakly.", "charges_and_bond_orders": "Charges, Wiberg's bond orders (both in intrinsic atomic orbitals) and frontier levels are ωB97M-V's in SMD. Atoms are numbered by their lines in that point's own structure, and angles are in degrees.", "free_energies": "A free energy adds to each method's energy the zero-point and thermal terms of a rigid rotor and harmonic oscillator, with Grimme's free-rotor entropy for soft modes, at 1 mol/L. Each state is the lowest arrangement that was found for it, with no symmetry number or entropy of conformers, so values are for one bond. Changes of conformer and of hydrogen bonds, the moves of protons away from an intermediate's centre or within the reactants' and products' complexes, and a metal's uptake of water are all taken to be fast.", "barriers_and_rates": "The barrier is the largest rise in free energy along the path, from the separate reactants, their complex, or any intermediate that is reached before that rise's top. B3LYP-D4, with estimated thermal terms, judges which minima off the path are so reached. But where such a minimum seemed deep enough to raise the barrier, and its way in lay within about 30 kJ/mol of that top, ωB97M-V at 25 °C settles it for all methods. Every method's barrier is along the path that is lowest by ωB97M-V, which needn't be its own lowest. Rates are Eyring's, with no tunnelling or recrossing. The continuum is that of pure water at 25 °C at every temperature, which is a rough stand-in for a hot or concentrated bath, and its own entropy is counted in the energy. Bringing molecules together costs a gas's entropy here, so a barrier from the separate reactants probably grows too fast with temperature, by roughly 15 kJ/mol in 100 K, and these rates give no reliable activation energy."}, "known_errors": "These calculations missed their check against measurements, in every method. On 31 measured rates of molecules in water, ωB97M-V's barriers are 13 kJ/mol (17%) off on average, which is over a hundredfold in rate. It orders 49 of 53 clearly different pairs of molecules' rates rightly, but its differences are about as far off as the measured ones are large. Against 19 etch rates of Si, Ge and their compounds, each taken as one site's barrier, it's 27 kJ/mol (30%) off, and orders only 16 of 21 clear pairs rightly, so it doesn't predict selectivities. Its 22 activation energies are 30 kJ/mol (51%) too low on average. No molecule tested an oxidation, fluoride's attack on Si, or any bond of Si or Ge but Si–O, and nothing tested HfO₂, ZrO₂, a low-k film or any III–V compound but AlN. For Si–Si and Si–H bonds, ωB97M-V's barriers are 4 kJ/mol (5%) off on average against five etch rates of silicon, in baths with no oxidant. In our own tests, three new searches in place of the one, with an earlier and less thorough way of following them up, moved 102 barriers by 4 kJ/mol (6%) on average, 13 of them by over 10, and by at most 26. Converging and vibrating the structures again in a triple-zeta basis on every atom moved 21 smaller cases' barriers by 1.2 kJ/mol (1.4%) on average, and by at most 4. The forces leave out the grid's response. Adding it, on a finer grid, moved 34 structures' free energies by 0.3 kJ/mol on average (0.4% of a typical barrier), and by at most 3.", "separate_reactants": {"about": "The zero of every level is the cluster alone at 1 mol/L, and the etchant together with its waters at 1 mol/L, each in the continuum.", "cluster": {"centre": "Si2", "centre's_charge": 1.08, "centre's_neighbours": [{"atoms": "Si2–Si5", "group": "SiH₃, which leaves", "length_ang": 2.353, "bond_order": 0.93, "charge": 0.33}, {"atoms": "Si2–O1", "group": "OH", "length_ang": 1.664, "bond_order": 0.75, "charge": -0.91, "hydrogen_bonds_accepted": 0, "angle_from_the_leaving_atom": 111}, {"atoms": "Si2–O3", "group": "OH", "length_ang": 1.664, "bond_order": 0.75, "charge": -0.91, "hydrogen_bonds_accepted": 0, "angle_from_the_leaving_atom": 104}, {"atoms": "Si2–Si4", "group": "SiH₃", "length_ang": 2.353, "bond_order": 0.93, "charge": 0.33, "angle_from_the_leaving_atom": 115}], "highest_filled_eV": -9.265, "lowest_empty_eV": 0.773}, "etchant_with_its_waters": {"molecules": "F⁻ + 2 H₂O", "highest_filled_eV": -10.877, "imaginary_modes_counted_as_real_per_cm": ["32i"]}}, "mechanism": "associative: the centre takes a new group, and the bond breaks afterwards", "lowest_path_found": [{"point": "the reactants' complex", "molecules": "Si₃H₈O₂ + F⁻ + 2 H₂O", "free_energy_at_25_C_kJ_per_mol": {"ωB97M-V": 1.0, "PBE0-D3(BJ)": -2.1, "r²SCAN-D4": -7.3, "LC-ωPBE-D3(BJ)": 4.6, "CCSD(T)": 2.0, "ωB97M-V in C-PCM": -1.7}, "energy_without_thermal_terms_by_ωB97M-V_kJ_per_mol": -58.1, "centre": "Si2", "centre's_charge": 1.08, "centre's_neighbours": [{"atoms": "Si2–Si5", "group": "SiH₃, which leaves", "length_ang": 2.363, "bond_order": 0.9, "charge": 0.28}, {"atoms": "Si2–O1", "group": "OH", "length_ang": 1.651, "bond_order": 0.78, "charge": -0.95, "hydrogen_bonds_accepted": 0, "angle_from_the_leaving_atom": 110}, {"atoms": "Si2–O3", "group": "OH", "length_ang": 1.661, "bond_order": 0.76, "charge": -0.94, "hydrogen_bonds_accepted": 0, "angle_from_the_leaving_atom": 108}, {"atoms": "Si2–Si4", "group": "SiH₃", "length_ang": 2.35, "bond_order": 0.95, "charge": 0.35, "angle_from_the_leaving_atom": 113}]}, {"point": "saddle 1", "what": "Between the two ends of its descents, Si2–F6 forms.", "unstable_mode_per_cm": "48i", "that_mode_mostly_changes": ["Si2–F6"], "free_energy_at_25_C_kJ_per_mol": {"ωB97M-V": 28.5, "PBE0-D3(BJ)": 36.2, "r²SCAN-D4": 27.7, "LC-ωPBE-D3(BJ)": 37.3, "CCSD(T)": 35.7, "ωB97M-V in C-PCM": 25.3}, "energy_without_thermal_terms_by_ωB97M-V_kJ_per_mol": -33.8, "centre": "Si2", "centre's_charge": 1.09, "centre's_neighbours": [{"atoms": "Si2–Si5", "group": "SiH₃, which leaves", "length_ang": 2.337, "bond_order": 0.93, "charge": 0.34}, {"atoms": "Si2–O1", "group": "OH", "length_ang": 1.698, "bond_order": 0.68, "charge": -0.93, "hydrogen_bonds_accepted": 0, "angle_from_the_leaving_atom": 101}, {"atoms": "Si2–O3", "group": "OH", "length_ang": 1.682, "bond_order": 0.7, "charge": -0.89, "hydrogen_bonds_accepted": 1, "angle_from_the_leaving_atom": 114}, {"atoms": "Si2–Si4", "group": "SiH₃", "length_ang": 2.34, "bond_order": 0.92, "charge": 0.33, "angle_from_the_leaving_atom": 119}, {"atoms": "Si2–F6", "group": "F", "length_ang": 2.349, "bond_order": 0.15, "charge": -0.72, "hydrogen_bonds_accepted": 1, "angle_from_the_leaving_atom": 73}]}, {"point": "intermediate 1", "what": "an adduct", "molecules": "Si₃H₈O₂F⁻ + 2 H₂O", "free_energy_at_25_C_kJ_per_mol": {"ωB97M-V": 12.4, "PBE0-D3(BJ)": 20.1, "r²SCAN-D4": 12.8, "LC-ωPBE-D3(BJ)": 23.4, "CCSD(T)": 17.6, "ωB97M-V in C-PCM": 7.9}, "energy_without_thermal_terms_by_ωB97M-V_kJ_per_mol": -55.3, "centre": "Si2", "centre's_charge": 1.16, "centre's_neighbours": [{"atoms": "Si2–Si5", "group": "SiH₃, which leaves", "length_ang": 2.36, "bond_order": 0.9, "charge": 0.29}, {"atoms": "Si2–O1", "group": "OH", "length_ang": 1.709, "bond_order": 0.66, "charge": -0.89, "hydrogen_bonds_accepted": 1, "angle_from_the_leaving_atom": 117}, {"atoms": "Si2–O3", "group": "OH", "length_ang": 1.78, "bond_order": 0.55, "charge": -0.91, "hydrogen_bonds_accepted": 1, "angle_from_the_leaving_atom": 96}, {"atoms": "Si2–Si4", "group": "SiH₃", "length_ang": 2.358, "bond_order": 0.9, "charge": 0.29, "angle_from_the_leaving_atom": 122}, {"atoms": "Si2–F6", "group": "F", "length_ang": 1.825, "bond_order": 0.39, "charge": -0.68, "hydrogen_bonds_accepted": 0, "angle_from_the_leaving_atom": 86}]}, {"point": "saddle 2", "what": "Between the two ends of its descents, Si2–Si5 breaks.", "unstable_mode_per_cm": "101i", "that_mode_mostly_changes": ["Si2–Si5"], "free_energy_at_25_C_kJ_per_mol": {"ωB97M-V": 25.7, "PBE0-D3(BJ)": 32.4, "r²SCAN-D4": 25.2, "LC-ωPBE-D3(BJ)": 49.8, "CCSD(T)": 33.6, "ωB97M-V in C-PCM": 19.6}, "energy_without_thermal_terms_by_ωB97M-V_kJ_per_mol": -38.8, "centre": "Si2", "centre's_charge": 1.45, "centre's_neighbours": [{"atoms": "Si2–Si5", "group": "SiH₃, which leaves", "length_ang": 3.035, "bond_order": 0.32, "charge": -0.19}, {"atoms": "Si2–O1", "group": "OH", "length_ang": 1.679, "bond_order": 0.69, "charge": -0.88, "hydrogen_bonds_accepted": 1, "angle_from_the_leaving_atom": 85}, {"atoms": "Si2–O3", "group": "OH", "length_ang": 1.649, "bond_order": 0.76, "charge": -0.93, "hydrogen_bonds_accepted": 0, "angle_from_the_leaving_atom": 85}, {"atoms": "Si2–Si4", "group": "SiH₃", "length_ang": 2.323, "bond_order": 0.92, "charge": 0.3, "angle_from_the_leaving_atom": 78}, {"atoms": "Si2–F6", "group": "F", "length_ang": 1.672, "bond_order": 0.52, "charge": -0.63, "hydrogen_bonds_accepted": 0, "angle_from_the_leaving_atom": 178}]}, {"point": "intermediate 2", "what": "an intermediate with the bond broken and a new group on the centre", "molecules": "Si₂H₅O₂F + SiH₃⁻ + 2 H₂O", "free_energy_at_25_C_kJ_per_mol": {"ωB97M-V": 6.4, "PBE0-D3(BJ)": 12.3, "r²SCAN-D4": 2.5, "LC-ωPBE-D3(BJ)": 31.2, "CCSD(T)": 10.4, "ωB97M-V in C-PCM": -3.4}, "energy_without_thermal_terms_by_ωB97M-V_kJ_per_mol": -44.9, "centre": "Si2", "centre's_charge": 1.57, "centre's_neighbours": [{"atoms": "Si2–Si5", "group": "SiH₃, which leaves", "length_ang": 4.133, "bond_order": 0, "charge": -0.24}, {"atoms": "Si2–O1", "group": "OH", "length_ang": 1.633, "bond_order": 0.78, "charge": -0.92, "hydrogen_bonds_accepted": 1, "angle_from_the_leaving_atom": 45}, {"atoms": "Si2–O3", "group": "OH", "length_ang": 1.627, "bond_order": 0.82, "charge": -0.93, "hydrogen_bonds_accepted": 0, "angle_from_the_leaving_atom": 144}, {"atoms": "Si2–Si4", "group": "SiH₃", "length_ang": 2.338, "bond_order": 0.92, "charge": 0.3, "angle_from_the_leaving_atom": 71}, {"atoms": "Si2–F6", "group": "F", "length_ang": 1.637, "bond_order": 0.58, "charge": -0.6, "hydrogen_bonds_accepted": 0, "angle_from_the_leaving_atom": 106}]}, {"point": "saddle 3", "what": "Between the two ends of its descents, H9 moves from O1 to Si5.", "unstable_mode_per_cm": "785i", "that_mode_mostly_changes": ["Si5–H9", "O1–H9"], "free_energy_at_25_C_kJ_per_mol": {"ωB97M-V": 8.0, "PBE0-D3(BJ)": 11.1, "r²SCAN-D4": -2.2, "LC-ωPBE-D3(BJ)": 30.0, "CCSD(T)": 12.6, "ωB97M-V in C-PCM": -1.4}, "energy_without_thermal_terms_by_ωB97M-V_kJ_per_mol": -38.0, "centre": "Si2", "centre's_charge": 1.56, "centre's_neighbours": [{"atoms": "Si2–Si5", "group": "SiH₃, which leaves", "length_ang": 4.078, "bond_order": 0, "charge": -0.11}, {"atoms": "Si2–O1", "group": "OH", "length_ang": 1.619, "bond_order": 0.83, "charge": -0.96, "hydrogen_bonds_accepted": 1, "angle_from_the_leaving_atom": 43}, {"atoms": "Si2–O3", "group": "OH", "length_ang": 1.633, "bond_order": 0.8, "charge": -0.94, "hydrogen_bonds_accepted": 0, "angle_from_the_leaving_atom": 142}, {"atoms": "Si2–Si4", "group": "SiH₃", "length_ang": 2.34, "bond_order": 0.91, "charge": 0.29, "angle_from_the_leaving_atom": 73}, {"atoms": "Si2–F6", "group": "F", "length_ang": 1.642, "bond_order": 0.57, "charge": -0.61, "hydrogen_bonds_accepted": 0, "angle_from_the_leaving_atom": 109}], "other_changing_bonds": [{"atoms": "O1–H9", "length_ang": 1.151, "bond_order": 0.47}, {"atoms": "Si5–H9", "length_ang": 1.94, "bond_order": 0.44}]}, {"point": "the products' complex", "molecules": "Si₂H₄O₂F⁻ + SiH₄ + 2 H₂O", "free_energy_at_25_C_kJ_per_mol": {"ωB97M-V": -93.9, "PBE0-D3(BJ)": -73.2, "r²SCAN-D4": -92.8, "LC-ωPBE-D3(BJ)": -73.3, "CCSD(T)": -90.5, "ωB97M-V in C-PCM": -93.7}, "energy_without_thermal_terms_by_ωB97M-V_kJ_per_mol": -148.1, "centre": "Si2", "centre's_charge": 1.55, "centre's_neighbours": [{"atoms": "Si2–Si5", "group": "SiH₄, which leaves", "length_ang": 4.138, "bond_order": 0, "charge": 0.57}, {"atoms": "Si2–O1", "group": "O", "length_ang": 1.578, "bond_order": 1.05, "charge": -1.13, "hydrogen_bonds_accepted": 1}, {"atoms": "Si2–O3", "group": "OH", "length_ang": 1.652, "bond_order": 0.73, "charge": -0.95, "hydrogen_bonds_accepted": 0}, {"atoms": "Si2–Si4", "group": "SiH₃", "length_ang": 2.349, "bond_order": 0.88, "charge": 0.24}, {"atoms": "Si2–F6", "group": "F", "length_ang": 1.658, "bond_order": 0.55, "charge": -0.62, "hydrogen_bonds_accepted": 0}]}], "barrier": {"at_25_C_kJ_per_mol": {"ωB97M-V": 28.5, "PBE0-D3(BJ)": 38.3, "r²SCAN-D4": 35.0, "LC-ωPBE-D3(BJ)": 49.8, "CCSD(T)": 35.7, "ωB97M-V in C-PCM": 27.0}, "range_over_the_methods_kJ_per_mol": 22.8, "that_range_as_percent_of_ωB97M-V's_barrier": 80, "by_ωB97M-V_it_runs": "from the separate reactants to saddle 1", "its_parts_by_ωB97M-V_kJ_per_mol": {"energy_in_a_vacuum": -128.8, "the_continuum": 95.0, "zero_point_energy": 10.4, "thermal_enthalpy": -1.6, "minus_T_times_entropy": 53.5}, "the_same_rise_by_the_structures'_B3LYP-D4_kJ_per_mol": 39.0}, "rates": [{"celsius": 25, "barrier_by_ωB97M-V_kJ_per_mol": 28.5, "log10_of_the_rate_per_second_with_1_mol_per_L_of_etchant": {"ωB97M-V": 7.8, "PBE0-D3(BJ)": 6.1, "r²SCAN-D4": 6.7, "LC-ωPBE-D3(BJ)": 4.1, "CCSD(T)": 6.5, "ωB97M-V in C-PCM": 8.1}, "log10_of_the_dilute_rate_constant_from_the_separate_reactants_by_ωB97M-V_L_per_mol_s": 7.8}, {"celsius": 80, "barrier_by_ωB97M-V_kJ_per_mol": 38.2, "log10_of_the_rate_per_second_with_1_mol_per_L_of_etchant": {"ωB97M-V": 7.2, "PBE0-D3(BJ)": 6.1, "r²SCAN-D4": 7.3, "LC-ωPBE-D3(BJ)": 4.0, "CCSD(T)": 6.1, "ωB97M-V in C-PCM": 7.7}}], "net_reaction": {"about": "That bond's reaction with the neutral reagent, between separate molecules in the continuum with no explicit water, each at 1 mol/L but for water, which is pure. Against eight measured equilibria, ωB97M-V's net reactions are 28 kJ/mol (109%) too favourable for the four in which HF replaces a borate's OH, and 6 (47%) off on average for the rest. Against the NBS tables (Wagman et al., J. Phys. Chem. Ref. Data 11, Suppl. 2, 1982), ωB97M-V in SMD hydrates a lone HF 14 kJ/mol (43%) too weakly, and a water 4 kJ/mol (16%) too strongly, which by itself makes the side with HF too high.", "smiles": "F + O[Si](O)([SiH3])[SiH3] >> O[Si](O)(F)[SiH3] + [SiH4]", "free_energy_at_25_C_kJ_per_mol": {"ωB97M-V": -163.4, "PBE0-D3(BJ)": -140.1, "r²SCAN-D4": -158.7, "LC-ωPBE-D3(BJ)": -147.7, "CCSD(T)": -158.3, "ωB97M-V in C-PCM": -165.0}, "energy_without_thermal_terms_by_ωB97M-V_kJ_per_mol": -156.4}, "starts_in_the_search": 9014, "series": ["Si–SiH₃, with OH or SiH₃ on the centre, in which what changes is the number of SiH₃ groups on the centre", "Si(SiH₃)–SiH₃, with H or OH on the centre, in which what changes is the number of OH groups on the centre", "Si(SiH₃)–SiH₃, with OH or F on the centre, in which what changes is the number of F groups on the centre", "M(OH)₂ with two M′H₃ groups, one of which leaves, in which what changes is the elements M and M′", "Si(SiH₃)(OH)₂–SiH₃ with each etchant"], "structures_ang": {"the separate cluster": ["O -1.272 -1.494 0.429", "Si -0.250 -0.180 0.429", "O -0.117 0.490 1.946", "Si -1.259 1.321 -1.077", "Si 1.951 -0.820 -0.104", "H -1.014 -2.288 0.924", "H -0.899 0.903 2.347", "H -2.605 1.724 -0.587", "H -0.422 2.542 -1.217", "H -1.409 0.693 -2.417", "H 2.867 0.349 -0.034", "H 1.998 -1.378 -1.482", "H 2.433 -1.861 0.844"], "the reactants' complex": ["O -0.618 1.540 0.136", "Si -0.756 0.095 0.923", "O 0.454 -0.111 2.042", "Si -2.786 0.125 2.107", "Si -0.634 -1.681 -0.632", "F 1.621 1.673 -1.048", "O 1.320 0.473 -3.341", "O 2.787 0.141 0.678", "H 0.244 1.660 -0.378", "H 1.369 -0.097 1.651", "H -2.970 -1.146 2.858", "H -3.930 0.272 1.166", "H -2.832 1.253 3.077", "H -1.003 -2.970 0.017", "H -1.564 -1.473 -1.777", "H 0.742 -1.831 -1.178", "H 1.662 1.080 -4.013", "H 1.451 0.950 -2.476", "H 2.410 0.729 -0.040", "H 3.036 -0.681 0.229"], "saddle 1": ["O -0.605 2.134 -0.997", "Si -0.247 0.528 -0.573", "O -0.742 0.527 1.034", "Si -1.572 -0.851 -1.921", "Si 2.071 0.496 -0.868", "F 0.455 -1.678 -0.177", "O -0.563 -2.041 2.091", "O 0.838 2.144 2.641", "H -1.540 2.390 -0.973", "H -0.759 -0.345 1.493", "H -0.755 -1.572 -2.935", "H -2.319 -1.861 -1.123", "H -2.602 -0.085 -2.693", "H 2.768 0.058 0.373", "H 2.476 -0.414 -1.973", "H 2.635 1.839 -1.211", "H -0.135 -2.053 1.177", "H -1.389 -2.538 1.997", "H 0.264 1.567 2.085", "H 1.722 1.757 2.554"], "intermediate 1": ["O 0.916 1.562 0.150", "Si -0.273 0.565 -0.567", "O -0.816 -0.039 1.016", "Si 0.317 -1.595 -1.304", "Si -2.319 1.579 -1.165", "F 0.326 1.105 -2.204", "O 0.720 -1.619 2.560", "O 2.771 0.100 1.669", "H 1.401 2.077 -0.513", "H -1.183 0.637 1.607", "H 1.765 -1.654 -1.668", "H 0.081 -2.711 -0.341", "H -0.429 -1.955 -2.547", "H -3.296 1.726 -0.043", "H -2.137 2.942 -1.748", "H -3.019 0.776 -2.213", "H 0.113 -1.076 1.984", "H 0.727 -2.499 2.154", "H 2.169 -0.582 2.039", "H 2.166 0.660 1.134"], "saddle 2": ["O -1.213 -0.993 -0.756", "Si -0.328 -1.071 0.669", "O -0.432 0.263 1.633", "Si 1.535 -2.452 0.807", "Si 1.774 0.519 -0.836", "F -1.456 -2.003 1.479", "O -0.780 2.638 0.316", "O -2.912 1.269 -0.805", "H -0.674 -0.647 -1.486", "H -0.419 1.150 1.198", "H 2.711 -1.687 1.300", "H 1.846 -2.974 -0.550", "H 1.385 -3.644 1.703", "H 1.286 1.737 -1.618", "H 2.607 1.246 0.204", "H 2.887 0.080 -1.773", "H -1.583 2.261 -0.121", "H -0.133 2.727 -0.403", "H -2.454 0.401 -0.779", "H -3.649 1.182 -0.181"], "intermediate 2": ["O -0.253 -0.118 0.561", "Si -0.254 -0.731 -0.952", "O 1.014 -1.721 -1.190", "Si -0.358 0.894 -2.630", "Si -1.436 2.851 0.735", "F -1.606 -1.645 -1.092", "O 0.985 -1.340 2.676", "O 2.012 -3.099 0.860", "H -0.647 0.849 0.678", "H 1.384 -2.271 -0.439", "H 0.745 1.874 -2.458", "H -1.658 1.610 -2.576", "H -0.223 0.254 -3.966", "H -0.829 3.903 -0.186", "H -1.432 3.676 2.018", "H -2.897 3.069 0.357", "H 1.652 -0.742 3.045", "H 0.533 -0.819 1.968", "H 1.690 -2.536 1.610", "H 1.579 -3.958 0.981"], "saddle 3": ["O -0.289 -0.094 0.537", "Si -0.245 -0.732 -0.950", "O 1.055 -1.690 -1.195", "Si -0.369 0.863 -2.658", "Si -1.395 2.783 0.769", "F -1.565 -1.694 -1.114", "O 0.905 -1.289 2.649", "O 2.038 -3.046 0.898", "H -0.703 0.974 0.651", "H 1.426 -2.228 -0.439", "H 0.749 1.834 -2.535", "H -1.653 1.607 -2.581", "H -0.282 0.213 -3.994", "H -0.751 3.836 -0.113", "H -1.369 3.515 2.098", "H -2.849 2.995 0.392", "H 1.549 -0.671 3.028", "H 0.459 -0.784 1.919", "H 1.674 -2.481 1.627", "H 1.614 -3.911 1.009"], "the products' complex": ["O -1.436 -1.495 -0.074", "Si -0.472 -1.103 -1.260", "O 1.076 -0.699 -0.845", "Si -1.284 0.589 -2.672", "Si 0.568 2.370 0.735", "F -0.273 -2.390 -2.287", "O -0.675 -1.584 2.398", "O 1.911 -1.296 1.681", "H -0.604 1.484 0.916", "H 1.401 -0.919 0.067", "H -1.781 1.756 -1.892", "H -2.426 0.095 -3.493", "H -0.252 1.099 -3.620", "H 0.280 3.691 1.349", "H 0.844 2.559 -0.709", "H 1.754 1.778 1.399", "H -0.883 -2.471 2.727", "H -0.999 -1.569 1.432", "H 2.253 -0.485 2.087", "H 0.998 -1.410 2.061"]}, "run_times": ["search by a learned potential (OrbMol-v2) plus a model of solvation, 2 runs (13 to 20 atoms): 25 to 1,023 s each on 16 vCPUs (AMD EPYC).", "convergence of saddles, with the descents to their ends, by B3LYP-D4 in C-PCM water, in PySCF, 4 runs (20 atoms): 296 to 664 s each on 8 vCPUs (AMD EPYC, Intel Xeon).", "relaxation of the lowest candidates by B3LYP-D4 in C-PCM water, in PySCF, 4 runs (20 atoms): 247 to 294 s each on 8 vCPUs (AMD EPYC).", "vibrations by B3LYP-D4 in C-PCM water, in PySCF, 8 runs (20 atoms): 349 to 486 s each on 16 vCPUs (AMD EPYC, Intel Xeon).", "def2-TZVPD single points in PySCF, in four functionals in SMD water, and in ωB97M-V also in C-PCM and a vacuum, 13 runs (2 to 20 atoms): 11 to 411 s each on 4 vCPUs (AMD EPYC, Intel Xeon).", "relaxation of the lowest candidates by B3LYP-D4 in C-PCM water, in PySCF, 5 runs (2 to 13 atoms): 12 to 106 s each on 4 vCPUs (AMD EPYC, Intel Xeon).", "vibrations by B3LYP-D4 in C-PCM water, in PySCF, 5 runs (2 to 13 atoms): 7 to 368 s each on 4 vCPUs (AMD EPYC).", "search by a learned potential (OrbMol-v2) plus a model of solvation, 4 runs (2 to 10 atoms): 11 to 398 s each on 4 vCPUs (AMD EPYC)."]}